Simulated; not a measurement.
{"formula": "Ba3Au3Zn", "space_group": "C2/m", "property": "electric field gradients and quadrupole couplings", "method": {"name": "r²SCAN", "program": "dft", "known_error": "These runs use's own PAW data, which differ from the ground state's."}, "notes": ["The gradients are for atoms at rest. Vzz is the tensor's principal value of largest size. A coupling is the size of eQVzz/h, for the isotope's tabulated quadrupole moment Q (Stone, IAEA, INDC(NDS)-0833, 2021). A site's number counts its element's sites in the structure's order.", "Spin–orbit coupling is left out, which can move the gradients at and beside Au. In our tests it moved some heavy elements' by next to nothing, and Bi's in Bi₂Se₃ by over half."], "caution": "Some of these results are doubtful; see the notes after them.", "structure": {"cell": {"a": 12.142, "b": 4.547, "c": 16.82, "beta": 108.79}, "sites": [["Ba", "4i", 0.0338, 0, 0.2737], ["Ba", "4i", 0.1705, 0, 0.5794], ["Ba", "4i", 0.3283, 0, 0.9007], ["Au", "4i", 0.0624, 0, 0.9382], ["Au", "4i", 0.319, 0, 0.2573], ["Au", "4i", 0.454, 0, 0.5745], ["Zn", "4i", 0.3923, 0, 0.1215]], "relaxed_in": "r²SCAN", "starting_structure": "a calculated one from the Alexandria database"}, "values": {"sites": {"Ba1": {"Vzz_1e21_V_per_m2": -3.12, "asymmetry": 0.88, "isotope": "137Ba", "quadrupole_coupling_size_MHz": 17.8, "highest_NQR_line_MHz": 9.98}, "Ba2": {"Vzz_1e21_V_per_m2": 2.84, "asymmetry": 0.07, "isotope": "137Ba", "quadrupole_coupling_size_MHz": 16.2, "highest_NQR_line_MHz": 8.12}, "Ba3": {"Vzz_1e21_V_per_m2": -4.13, "asymmetry": 0.42, "isotope": "137Ba", "quadrupole_coupling_size_MHz": 23.6, "highest_NQR_line_MHz": 12.1}, "Au1": {"Vzz_1e21_V_per_m2": 21.9, "asymmetry": 0.08, "Vzz_axis": "at 87° to its shortest bond (to Zn)", "isotope": "197Au", "quadrupole_coupling_size_MHz": 290, "highest_NQR_line_MHz": 145}, "Au2": {"Vzz_1e21_V_per_m2": -17.9, "asymmetry": 0.52, "Vzz_axis": "towards a neighbouring Zn", "isotope": "197Au", "quadrupole_coupling_size_MHz": 237, "highest_NQR_line_MHz": 123}, "Au3": {"Vzz_1e21_V_per_m2": 7.72, "asymmetry": 0.47, "Vzz_axis": "along b", "isotope": "197Au", "quadrupole_coupling_size_MHz": 102, "highest_NQR_line_MHz": 52.9}, "Zn": {"Vzz_1e21_V_per_m2": 6.55, "asymmetry": 0.18, "isotope": "67Zn", "quadrupole_coupling_size_MHz": 19.3, "highest_NQR_line_MHz": 5.77}}}, "ground_state": {"method": "r²SCAN", "program": "dft", "energy_above_hull_meV_per_atom": 13, "magnetic_order": "none"}, "notes_on_the_results": {"notes": ["By Löwdin's projections in the DFT code, Au1's d orbitals hold 9.73 electrons, and dxy + dx²−y² − (dxz + dyz)/2 − dz² is −0.01, with z along the axis of Vzz; Au2's d orbitals hold 9.73 electrons, and dxy + dx²−y² − (dxz + dyz)/2 − dz² is +0.01, with z along the axis of Vzz; Au3's d orbitals hold 9.72 electrons, and dxy + dx²−y² − (dxz + dyz)/2 − dz² is 0.00, with z along the axis of Vzz. These counts move charge from anions to cations, so they compare only between sites with like neighbours, and to about 0.03 electron. A positive imbalance makes Vzz more positive, but uneven p orbitals, which aren't counted, often outweigh it.", "The gradient at Au1, Au2 and Au3 is less sure than the known error says. Those of linear gold(I) were 11 to 38% too small, and those of square-planar gold(III) up to 1.9 mm/s off, most of all where the measured one is near zero.", "At Ba1, Ba2, Ba3 and Zn, a coarser mesh of k-points may change the gradient by up to a quarter, or by 0.04 × 10²¹ V/m² where it is small.", "Where the asymmetry is near 1, Vzz's sign and axis say little."]}, "run_times": {"this_property": ["r²SCAN single point with electric field gradients (14 atoms, 480 k-points): 2.5 min on 16 vCPUs (Intel Xeon).", "r²SCAN single point with electric field gradients on a coarser k-mesh as a check (14 atoms, 225 k-points): 2.1 min on 4 vCPUs (Intel Xeon).", "r²SCAN single point (14 atoms, 225 k-points): 31 s on 16 vCPUs (AMD EPYC).", "Together these used 56 vCPU-minutes."]}}